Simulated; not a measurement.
{"formula": "MgCd3Te4", "space_group": "P-43m", "property": "surface energy and band edges", "of": {"face": "(2 1 0)", "terminations": ["half a plane of Cd, with half a plane of Te at 0.73 Å, Mg (out of MgCd) at 1.45 Å and 2 Te at 2.19 Å beneath it as cut", "Cd (out of MgCd), with half a plane of Te at 0.75 Å, half a plane of Cd at 1.45 Å and 2 Te at 2.17 Å beneath it as cut"]}, "method": {"name": "r²SCAN+rVV10 on a slab, with HSE06 for the band edges that are marked so", "program": "dft", "known_error": "In our tests on ten faces, ionisation energies were on average 0.4 eV off in HSE06 and 0.8 in r²SCAN, and up to 1.1 and 1.7 too low (MgO), and seven faces' affinities 0.3 and 0.4 eV off on average, and up to 0.9 and 1.2; the surface energy is untested."}, "notes": ["The cut isn't flat, but goes round some atoms.", "The cut breaks 7.4 Cd–Te (2.82 Å) and 1.1 Mg–Te (2.78 Å) bonds per nm², for the two new faces together.", "The slab's two sides differ, so its energy and stress are their means, and any pair of numbers is in the order of the terminations.", "The slab is bare and stoichiometric. A learned potential (PET-OMat) chose its cut and starting positions, from which r²SCAN+rVV10 relaxed it, with its middle held. A reconstruction may have been missed.", "The remaining notes are on the crystal's structure and ground state.", "The gap in r²SCAN+rVV10 is typically 20 to 30% too narrow, by our tests.", "With spin–orbit coupling a gap in r²SCAN+rVV10 is usually too narrow, so it needn't be nearer the real one than the gap without."], "caution": "Some of these results are doubtful; see the notes after them.", "structure": {"cell": {"a": 6.496}, "sites": [["Mg", "1a", 0, 0, 0], ["Cd", "3c", 0, 0.5, 0.5], ["Te", "4e", 0.2472, 0.2472, 0.2472]], "relaxed_in": "r²SCAN+rVV10", "starting_structure": "an ordered model of a disordered alloy, made by putting other elements into a structure from the Materials Project or the Crystallography Open Database and relaxing it with the learned potential PET-OMat", "slab": {"atoms": 48, "thickness_A": 17.4, "surface_cell": {"a": 6.5, "b": 14.53, "gamma": 90.0}}}, "values": {"mean_surface_energy_J_per_m2": 0.45, "ionisation_energy_eV": [5.44, 5.47], "electron_affinity_eV": [3.82, 3.85], "ionisation_energy_hse06_eV": [5.65, 5.68], "electron_affinity_hse06_eV": [3.66, 3.68], "mean_tensile_surface_stress_averaged_over_directions_N_per_m": 0.2, "outer_atoms_move_out_from_slab_middle_A": [{"Cd": -1.44}, {"Cd": -1.44}]}, "ground_state": {"method": "r²SCAN+rVV10", "program": "dft", "energy_above_hull_meV_per_atom": 2, "magnetic_order": "none"}, "notes_on_the_results": {"notes": ["Relaxing moves Cd atoms by up to 1.6 Å, so the values are of a face that has rearranged, and may no longer end as it was cut.", "The values leave out spin–orbit coupling, which takes the crystal's gap from 1.63 to 1.37 eV, and can move both band edges."]}, "run_times": {"this_property": ["The learned potential PET-OMat, first guess at the structure, which DFT may not use (8 atoms): 7 s on 4 vCPUs (AMD EPYC).", "The learned potential PET-OMat, screening and relaxations of candidate slabs, 3 runs (at most 128 atoms): from 31 s (1 face) to 3.3 min (9 faces) on 16 vCPUs (AMD EPYC), summing to 5.3 min.", "r²SCAN+rVV10 single point, 8 runs (cell with vacuum): from 13 s (32 atoms, 2 k-points) to 55 s (48 atoms, 8 k-points) on 16 vCPUs (AMD EPYC), summing to 4.2 min.", "r²SCAN+rVV10 single point, 6 runs: from 11 s (8 atoms, 72 k-points) to 31 s (16 atoms, 16 k-points, cell with vacuum) on 4 vCPUs (AMD EPYC), summing to 1.8 min.", "r²SCAN+rVV10 relaxation in a fixed cell, 6 runs (cell with vacuum): from 12 s (16 atoms, 9 k-points, 6 steps) to 91 s (48 atoms, 6 k-points, 6 steps) on 16 vCPUs (AMD EPYC), summing to 4.0 min.", "r²SCAN+rVV10 single point with band energies, 3 runs (cell with vacuum): from 21 s (24 atoms, 16 k-points, bands at 11 k-points) to 2.3 min (48 atoms, 8 k-points, bands at 17 k-points) on 16 vCPUs (AMD EPYC), summing to 3.9 min.", "r²SCAN+rVV10 single point with band energies (8 atoms, 32 k-points, bands at 1 k-point): 6 s on 4 vCPUs (AMD EPYC).", "HSE06 single point with band energies (8 atoms, 32 k-points, bands at 1 k-point): 28 s on 16 vCPUs (AMD EPYC).", "HSE06 single point, 3 runs (cell with vacuum): from 2.0 min (16 atoms, 4 k-points) to 9.8 min (24 atoms, 4 k-points) on 16 vCPUs (AMD EPYC), summing to 20 min.", "Together these used 10 vCPU-hours.", "These runs were for 3 cuts of its faces together."]}}